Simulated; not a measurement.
{"formula": "LiScF4", "space_group": "I4_1/a", "property": "effective masses", "method": {"name": "r²SCAN without spin–orbit coupling or phonons, as the bare bands' conductivity masses, averaged over each edge's carriers at 300 K", "program": "The DFT code and BoltzTraP2 26.3.1"}, "notes": ["A carrier's mass is the harmonic mean over directions.", "The distance to the next band is the least at one k-point, among the states within 0.1 eV of the edge.", "Values are capped at 50 mₑ. A heavier mass is only rough, and the interpolation's noise can make it far too light.", "Coordinates of k are in the reciprocal axes of the conventional cell.", "The remaining notes are on the crystal's structure and ground state.", "The measured crystal that matches it was made under high pressure, and may be only metastable at normal pressure.", "The gap of a halide in r²SCAN is typically 25 to 35% too narrow, by our tests."], "caution": "Some of these results are doubtful; see the notes after them.", "structure": {"origin_choice": 2, "cell": {"a": 4.971, "c": 10.05}, "sites": [["Li", "4a", 0, 0.25, 0.125], ["Sc", "4b", 0, 0.25, 0.625], ["F", "16f", 0.1761, 0.0379, 0.7949]], "relaxed_in": "r²SCAN", "starting_structure": "a measured one from the Crystallography Open Database"}, "values": {"electron_mass_mₑ": "over 50", "electron_masses_by_direction_mₑ": {"in the ab plane": "over 50", "along c": 32}, "electron_density_of_states_mass_mₑ": "over 50", "conduction_bottom_at": "near k = (0.33, 0, 1)", "distance_to_the_next_conduction_band_eV": 0.0, "hole_mass_mₑ": 5.0, "hole_masses_by_direction_mₑ": {"in the ab plane": 17, "along c": 2.1}, "hole_density_of_states_mass_mₑ": 14, "effective_density_of_valence_states_at_300_K_per_cm3": 1.4e+21, "valence_top_at": "Γ", "distance_to_the_next_valence_band_eV": 0.0}, "ground_state": {"method": "r²SCAN", "program": "dft", "energy_above_hull_meV_per_atom": 0, "magnetic_order": "none"}, "notes_on_the_results": {"notes": ["Electrons, whose edge lies at a point near k = (0.33, 0, 1): 83 mₑ in the ab plane and 32.3 along c, with a harmonic mean of 55. Their density-of-states mass, with all bands and valleys, is 56 mₑ. At the edge's own wavevector, the next band lies 0.04 eV higher. Among the states within 0.1 eV of the edge, that vertical distance falls to zero."], "on_the_method": {"known_error": "We have no test on bands as narrow as its electrons' and holes', whose masses depend strongly on the functional, and whose real carriers often hop as small polarons."}}, "run_times": {"this_property": ["r²SCAN single point with band energies, 2 runs (12 atoms, 75 k-points): 5 s (bands at 1 k-point) and 7 s (bands at 67 k-points) on 4 vCPUs (AMD EPYC).", "r²SCAN single point with band energies, 4 runs (12 atoms, 75 k-points): from 4 s (bands at 295 k-points) to 8 s (bands at 320 k-points) on 16 vCPUs, summing to 24 s.", "BoltzTraP2, band interpolation and Boltzmann transport (12 atoms, 10 bands, 582 irreducible k-points): 14 s on 4 vCPUs (Intel Xeon).", "Together these used 8.1 vCPU-minutes."]}}